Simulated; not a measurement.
{"formula": "SrAsS3", "space_group": "P1", "property": "Bader charges", "method": {"name": "r²SCAN+rVV10, with Bader's analysis of the density", "program": "our DFT code", "known_error": "In our tests on over 100 crystals, our DFT code's and VASP's mean charges of an element differed by 0.01 e in the median, and by about 0.3 e at most, in perchlorates, where our DFT code's match a calculation with all the electrons."}, "notes": ["Sites are numbered by element in the order of the structure's list, and are given only where an element's atoms differ by 0.05 e or more.", "A Bader charge is not an oxidation state: in a salt it's usually smaller, and in an alloy it also counts how the atoms share the space.", "Our own script averages the atoms' charges, and gives any maximum of the density on a bond between two like atoms of a non-metal or metalloid to those atoms.", "The remaining notes are on the crystal's structure and ground state.", "The gap in r²SCAN+rVV10 is typically 20 to 30% too narrow, by our tests."], "values": {"mean_charges_e": {"Sr": 1.57, "As": 0.98, "S": -0.85}, "charges_of_unlike_sites_e": {"As1": 0.8, "As2": 1.16, "S1": -0.64, "S2": -0.93, "S3": -0.93, "S4": -0.98, "S5": -0.83, "S6": -0.8}, "mean_basin_volumes_Å3": {"Sr": 19.9, "As": 18.2, "S": 32.4}}, "structure": {"cell": {"a": 5.313, "b": 6.958, "c": 8.044, "alpha": 78.35, "beta": 87.35, "gamma": 70.89}, "sites": [["Sr", "1a", 0, 0, 0], ["Sr", "1a", 0.2283, 0.3396, 0.3393], ["As", "1a", 0.0034, 0.7975, 0.4621], ["As", "1a", 0.1028, 0.485, 0.857], ["S", "1a", 0.2461, 0.7445, 0.7213], ["S", "1a", 0.3553, 0.7338, 0.2993], ["S", "1a", 0.4094, 0.2258, 0.0071], ["S", "1a", 0.8179, 0.1335, 0.3674], ["S", "1a", 0.8229, 0.6128, 0.0414], ["S", "1a", 0.9489, 0.3487, 0.6848]], "relaxed_in": "r²SCAN+rVV10", "starting_structure": "a calculated one from the Alexandria database"}, "ground_state": {"method": "r²SCAN+rVV10", "program": "our DFT code", "energy_above_hull_meV_per_atom": 102, "magnetic_order": "none"}, "notes_on_the_results": {"notes": ["The remaining notes are on the crystal's structure and ground state.", "The crystal lies 102 meV per atom above another structure of this formula, one built by analogy with a form of SrPS₃, in space group P2_1/c."]}, "run_times": {"this_property": ["Our DFT code, r²SCAN+rVV10 single point with Bader charges (10 atoms, 140 k-points): 26 s on 16 vCPUs (Intel Xeon)."]}}